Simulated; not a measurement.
{"formula": "CuGeSbO5", "space_group": "C2/c", "property": "orbital make-up of the electronic states", "method": {"name": "r²SCAN, with Löwdin's projections of the states", "program": "our DFT code", "known_error": "In our tests on 61 crystals, our DFT code and VASP agreed within 0.05 eV on a centre and 1 point on a share nine times in ten, but another choice of orbitals often changes a share by 10 to 60% of itself, and typically moves a centre by 0.1 eV, or by 0.3 for an early metal's d and 0.7 for a metal's p."}, "notes": ["Our DFT code projects the states on free atoms' orbitals, made orthogonal by Löwdin's method, and our own script averages over energy, so counts and shares are approximate.", "A shell's centre is the mean energy of the middle 80% of its filled states, over all its element's atoms, and its marks are the means around their 10% and 90% points. Its count includes its share of the bonds, so a formally empty shell has one too.", "What a shell has below the lowest energy that is counted, as in the 2s bands of N, O and F, is left out, so its count can be short.", "Energies are from the valence-band top, and states are counted down to −12 eV, or −17 for Ge 4s and Sb 5s. A shell may have gaps between its marks, so its centre is a mean and needn't be a level. Weight in a distant band can pull a mark far out, and the centre too.", "The shares of the highest filled and the lowest empty state are means over any states that are degenerate with them. Those within 0.3 eV can differ, since a flatter band nearby can outweigh that state.", "The rest of the states lies in shells that aren't named, such as most elements' outer s, or in no orbital, as between the atoms. Most metals' empty p shells aren't projected on, so their neighbours' counts and shares take in part of that weight.", "These states are calculated without spin–orbit coupling, which would split Sb 5p.", "The remaining notes are on the crystal's structure and ground state.", "r²SCAN binds monovalent Cu in oxides too weakly against divalent Cu and the metal, by about 0.1 eV for each Cu atom in our test against measurement. So it makes Cu₂O unstable against CuO and Cu, though the real one is stable.", "r²SCAN puts Cu's and Ag's filled d levels too high, so such a compound's gap is typically 0.8 to 1.5 eV too narrow, and can close."], "values": {"filled_shells": {"Cu 3d": {"electrons_per_atom": 9.7, "centre_eV": -0.93, "lower_mark_eV": -2.2, "upper_mark_eV": -0.3}, "Ge 4s": {"electrons_per_atom": 0.6, "centre_eV": -10.38, "lower_mark_eV": -12.1, "upper_mark_eV": -6.9}, "Ge 4p": {"electrons_per_atom": 1.0, "centre_eV": -7.21, "lower_mark_eV": -8.8, "upper_mark_eV": -4.9}, "Sb 5s": {"electrons_per_atom": 0.7, "centre_eV": -11.16, "lower_mark_eV": -12.4, "upper_mark_eV": -5.8}, "Sb 5p": {"electrons_per_atom": 1.1, "centre_eV": -7.85, "lower_mark_eV": -9.8, "upper_mark_eV": -5.3}, "O 2p": {"electrons_per_atom": 5.0, "centre_eV": -5.53, "lower_mark_eV": -8.8, "upper_mark_eV": -3.7}}, "shares_within_0.3_eV_of_the_valence_band_top_percent": {"Cu 3d": 76, "O 2p": 13, "Sb 5s": 1, "Sb 5p": 1, "the rest": 9}, "shares_within_0.3_eV_of_the_conduction_band_bottom_percent": {"Cu 3d": 41, "O 2p": 22, "Sb 5s": 16, "Ge 4s": 8, "Sb 5p": 1, "the rest": 14}, "shares_of_the_highest_filled_state_percent": {"Cu 3d": 76, "O 2p": 17, "the rest": 7}, "shares_of_the_lowest_empty_state_percent": {"Cu 3d": 63, "O 2p": 17, "Sb 5s": 8, "Ge 4s": 4, "the rest": 7}}, "structure": {"cell": {"a": 6.121, "b": 9.282, "c": 7.301, "beta": 113.44}, "sites": [["Cu", "4e", 0, 0.3143, 0.25], ["Ge", "4e", 0, 0.7017, 0.25], ["Sb", "4a", 0, 0, 0], ["O", "4e", 0, 0.0811, 0.25], ["O", "8f", 0.1543, 0.1835, 0.6435], ["O", "8f", 0.1876, 0.4085, 0.9419]], "relaxed_in": "r²SCAN", "starting_structure": "a calculated one from the Alexandria database"}, "ground_state": {"method": "r²SCAN", "program": "our DFT code", "energy_above_hull_meV_per_atom": 86, "magnetic_order": "none"}, "run_times": {"this_property": ["Our DFT code, r²SCAN single point with density of states (16 atoms, 384 k-points, 1,296-point k-mesh for the density of states): 39 s on 16 vCPUs (AMD EPYC)."]}}